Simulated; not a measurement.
{"title": "On α-AlF₃(01-12) with one added AlF₃ unit, GaCl₃ hands one Cl to one Al atom, and leaves with one of the surface's halogen atoms", "sort": "barrier of a ligand exchange", "process": "A model of a step in thermal atomic layer etching. Materials and reagents are varied systematically, so this pair needn't be a known or workable etch.", "equation": "F* + GaCl₃ → Cl* + GaFCl₂", "notation": "A star marks what is bound to the surface. Each gas is the one written molecule, though some would condense or form dimers, as those of Al and Ga do strongly.", "surface": "α-AlF₃(01-12) with one added AlF₃ unit. The reacting atom is the added Al. It starts with 5 F as neighbours, of which 1 F is terminal. Only paths that hand the ligand to that atom were searched.", "series": [{"series": "On fluorides and fluorinated surfaces, GaCl₃ hands one Cl to a metal atom, and leaves with one of the surface's halogen atoms", "what_changes": "the surface", "here": "α-AlF₃(01-12) with one added AlF₃ unit"}, {"series": "On surfaces of AlF₃, GaCl₃ hands one Cl to a metal atom, and leaves with one of the surface's halogen atoms", "what_changes": "the face or the site", "here": "α-AlF₃(01-12) with one added AlF₃ unit"}, {"series": "On α-AlF₃(01-12) with one added AlF₃ unit, a reagent hands one Cl to one Al atom, and leaves with one of the surface's halogen atoms", "what_changes": "the reagent", "here": "GaCl₃"}, {"series": "On α-AlF₃(01-12) with one added AlF₃ unit, MCl₃ hands one Cl to one Al atom, and leaves with one of the surface's halogen atoms", "what_changes": "the central atom M", "here": "Ga"}, {"series": "On α-AlF₃(01-12) with one added AlF₃ unit, GaL₃ hands one L to one Al atom, and leaves with one of the surface's halogen atoms", "what_changes": "the ligand L", "here": "Cl"}], "method": {"slab": "The slab was cut from the crystal, at r²SCAN+rVV10's lattice, as a stoichiometric and nonpolar one whose ending the learned potential PET-MAD chose. Both its sides were relaxed in r²SCAN+rVV10 before its lowest atoms were held. One formula unit was then put on top, in the lowest place that the potential found, as a model of a rough surface. For this record DFT relaxed all but the 56 held atoms of the slab's 196 (Al₄₉F₁₄₇), in a periodic cell of 13.87 by 13.87 Å at 88° (1.92 nm²) that is 27.5 Å high.", "dft": "Plane-wave PAW DFT, with a cutoff of 570 eV (around which the plane waves fade out), the Γ point alone, Gaussian smearing of 0.02 eV and a dipole correction. Each gas is one molecule in a box, at the same cutoff. Structures were converged on r²SCAN+rVV10's own forces, to 0.03 eV/Å unless a doubt says otherwise, by our optimiser, in which a learned potential only chooses the next point. Each energy is then a single point with a search for lower electronic states, magnetic ones included. The values in HSE06-D3(BJ), rev-vdW-DF2, RPBE and ωB97M-V are such single points on r²SCAN+rVV10's structures, and not those methods' own minima or saddles. RPBE has no dispersion term, so can put a state that dispersion binds, as it does a large adsorbed molecule, far too high.", "search": "Paths were searched with the potential PET-MAD (PET-MAD-S 1.6, learned from r²SCAN without spin), with D3(BJ) added. From 45 choices of reacting atoms it relaxed 261 poses with the bonds half made, tried to climb from 49 of them to saddles, and drove the bonds from 20 other starts, and found 22 paths, repeats included. The choices were of these sorts: Ga goes to a terminal F of the same Al atom; Ga goes to a bridging F of the same Al atom; Ga goes to a bridging F that isn't bonded to that Al atom. 6 of the lowest paths were then tried in DFT. The record gives one that runs downhill from the gas if there is one, and otherwise the lowest, preferring those without side reactions. Each saddle has a negative curvature in DFT, and was followed down on both sides. A lower path, or another reaction altogether, may exist. Any barrier between the gas and the path's start wasn't searched for in DFT. Where a path's products lie above its saddle, it was ranked mostly by their energy in the potential. The potential also searched for deeper bound states, from about 30 starts in which the ligand had already passed. By the potential, none was deep enough for its rise to the products to exceed the path's largest.", "zero_point_terms": "They are harmonic, from the vibrations of 10 atoms at and around the reacting bonds, with all the others held.", "warnings": "The optimiser's points go through the program's interface for dynamics, which can warn of a trajectory's energy whenever the search jumps to an unrelated structure. A real change of electronic state at a given structure shows against its single point, and is then listed as a doubt."}, "known_errors": ["This sort missed our check against the temperatures at which chlorosilanes begin to exchange Cl for F on fluoride powders, which tests only an order. Over 14 cases, the path's highest point over the free reagent in r²SCAN+rVV10 put 16 of 22 like pairs (73%) in the measured order, where the mark was 75% and chance gives 50%. No other reagent or sort of surface was tested. Si(CH₃)₄, which doesn't react, lay above SiCl₄ on 5 of the 5 fluorides that have both values, where the mark was 5 of 6. No single step's measured barrier was found.", "A search with twice the effort and another seed led DFT to a highest saddle or a product over 0.1 eV lower in 8 of 28 repeated cases (by up to 1.19 eV), and to another sort of outcome in 3. On bare oxides alone, it found a lower one in 4 of 7. A finer k-mesh changed 14 cases' energies by 0.003 eV on average (0.4% of their mean size), and by at most 0.01.", "Molecules and crystals passed our check of the changes between like cases, against measured or tabulated enthalpies, which include the vibrations that these energies lack. r²SCAN+rVV10's mean errors, with their shares of the enthalpies' mean size, were 0.17 eV (5%) for 19 sublimations of halides, 0.10 eV (9%) for 13 gaseous dimers and adducts, 0.31 eV (33%) for 9 gas reactions that each exchange two to four F for Cl (half of it from InF₃ alone) and 0.33 eV (35%) for 4 reactions that form gaseous acetylacetonates. In the first two groups its values mostly lie above the enthalpies. On r²SCAN+rVV10's structures the four shares were 4, 8, 50 and 52% in HSE06-D3(BJ); 11, 10, 39 and 46% in rev-vdW-DF2; 43, 42, 41 and 53% in RPBE; 4, 5, 35 and 24% in ωB97M-V.", "Energies are electronic ones, extrapolated to no smearing, with no zero-point, thermal or entropy terms and no spin–orbit coupling. They hold for this slab and coverage, and the slab's size wasn't varied for this case."], "doubts": ["Some of these results are doubtful; see the notes after them."], "reacting_bonds": {"site_and_mechanism": "Ga goes to a terminal F of the same Al atom", "bonds_to_form": ["Cl198–Al193", "Ga197–F195"], "bonds_to_break": ["Ga197–Cl198"], "bonds_free_to_break_or_stay": ["F195–Al193"]}, "outcome": "Two saddles were found on the path. The step's largest rise is from the adsorbed complex to the products apart.", "values": [{"quantity": "barrier", "definition": "The energy of saddle 1 less that of the adsorbed complex. It's the path's largest rise from a minimum to a later saddle. The path itself starts 1.27 eV above the latter, and no barrier between those two was calculated. Each method takes its own largest such value, among the sound states that it calculated, so in RPBE it's from the adsorbed complex to saddle 2.", "eV": {"r²SCAN+rVV10": 2.07, "HSE06-D3(BJ)": 2.0, "rev-vdW-DF2": 1.79, "RPBE": 1.24, "ωB97M-V": 2.04}, "agreement": "The slab's 4 methods with dispersion span 0.28 eV, or 14% of r²SCAN+rVV10's value.", "zero_point_term_to_add_eV": {"r²SCAN+rVV10": -0.03}}, {"quantity": "saddle's energy from the gas", "definition": "The energy of saddle 1 less that of the reactants apart. It's negative where the saddle lies below the gas's level. Each method takes its own largest such value, among the sound states that it calculated, so in RPBE it's from the reactants apart to saddle 2.", "eV": {"r²SCAN+rVV10": 0.05, "HSE06-D3(BJ)": 0.11, "rev-vdW-DF2": 0.23, "RPBE": 0.82, "ωB97M-V": 0.09}, "agreement": "The slab's 4 methods with dispersion agree on the sign, and span 0.18 eV. RPBE, without dispersion, has the same sign as r²SCAN+rVV10.", "zero_point_term_to_add_eV": {"r²SCAN+rVV10": 0.01}}, {"quantity": "reverse barrier", "definition": "The energy of saddle 1 less that of the path's end. It's the largest such rise on the way back from the path's end. Each method takes its own largest such value, among the sound states that it calculated, so in RPBE it's from the path's end to saddle 2.", "eV": {"r²SCAN+rVV10": 1.05, "HSE06-D3(BJ)": 0.99, "rev-vdW-DF2": 0.83, "RPBE": 0.56, "ωB97M-V": 1.01}, "agreement": "The slab's 4 methods with dispersion span 0.22 eV, or 21% of r²SCAN+rVV10's value.", "zero_point_term_to_add_eV": {"r²SCAN+rVV10": -0.02}}, {"quantity": "largest rise", "definition": "Each method's own largest rise from one state to a later one, between the reactants and the products, among the states that it calculated. In r²SCAN+rVV10 it's from the adsorbed complex to the products apart.", "eV": {"r²SCAN+rVV10": 2.69, "HSE06-D3(BJ)": 2.53, "rev-vdW-DF2": 2.22, "RPBE": 1.24, "ωB97M-V": 2.59}, "agreement": "The slab's 4 methods with dispersion span 0.47 eV, or 17% of r²SCAN+rVV10's value.", "zero_point_term_to_add_eV": {"r²SCAN+rVV10": -0.05}}, {"quantity": "adsorption energy", "definition": "The energy of the adsorbed complex less that of the reactants apart. It's negative where the gas binds. That state is a chemically bound adduct, with Ga197–F180 formed. Only places near the reacting sites were searched.", "eV": {"r²SCAN+rVV10": -2.02, "HSE06-D3(BJ)": -1.88, "rev-vdW-DF2": -1.56, "RPBE": -0.42, "ωB97M-V": -1.94}, "agreement": "The slab's 4 methods with dispersion agree on the sign, and span 0.46 eV, or 23% of r²SCAN+rVV10's value. RPBE, without dispersion, has the same sign as r²SCAN+rVV10.", "zero_point_term_to_add_eV": {"r²SCAN+rVV10": 0.04}}, {"quantity": "reaction energy", "definition": "The energy of the products apart less that of the reactants apart. It's negative where the step releases energy. The surface after was relaxed from this path's end, and may not be in its lowest form.", "eV": {"r²SCAN+rVV10": 0.66, "HSE06-D3(BJ)": 0.65, "rev-vdW-DF2": 0.66, "RPBE": 0.63, "ωB97M-V": 0.65}, "agreement": "The slab's 4 methods with dispersion agree on the sign, and span 0.01 eV, or 2% of r²SCAN+rVV10's value. RPBE, without dispersion, has the same sign as r²SCAN+rVV10.", "zero_point_term_to_add_eV": {"r²SCAN+rVV10": -0.01}}, {"quantity": "reaction energy before anything leaves", "definition": "The energy of the path's end less that of the reactants apart.", "eV": {"r²SCAN+rVV10": -1.0, "HSE06-D3(BJ)": -0.88, "rev-vdW-DF2": -0.6, "RPBE": 0.26, "ωB97M-V": -0.92}, "agreement": "The slab's 4 methods with dispersion agree on the sign, and span 0.40 eV, or 40% of r²SCAN+rVV10's value. RPBE, without dispersion, has the opposite sign to r²SCAN+rVV10.", "zero_point_term_to_add_eV": {"r²SCAN+rVV10": 0.02}}, {"quantity": "desorption energy of what leaves", "definition": "The energy of the products apart less that of the path's end. It includes the surface's relaxation afterwards, and no barrier to it was searched for.", "eV": {"r²SCAN+rVV10": 1.66, "HSE06-D3(BJ)": 1.53, "rev-vdW-DF2": 1.26, "RPBE": 0.37, "ωB97M-V": 1.57}, "agreement": "The slab's 4 methods with dispersion agree on the sign, and span 0.40 eV, or 24% of r²SCAN+rVV10's value. RPBE, without dispersion, has the same sign as r²SCAN+rVV10.", "zero_point_term_to_add_eV": {"r²SCAN+rVV10": -0.03}}], "rate_constants": {"about": "log₁₀ of rates in s⁻¹ over one saddle at one site, by harmonic transition-state theory. Each takes its method's energies, and r²SCAN+rVV10's quantum vibrations of the atoms that the zero-point terms cover, with those under 50 cm⁻¹ raised to that. The spread is that of the methods with dispersion. It isn't the whole error, since tunnelling, other paths, anharmonic motion and the other atoms' entropy are left out. None is given where a barrier is too low for the theory, or from a molecule that the method binds by under 3kT. They haven't been checked against measurements, and aren't rates of growth or etching.", "tables": [{"of": "From the gas over saddle 1. It's for a free site and an ideal gas at 1 Torr, and holds while adsorbed molecules mostly desorb again. None is given where they would mostly fill the site. The products lie above this saddle, so the whole step can be far slower. In RPBE another of the path's rises is larger, so there the step can be slower than this.", "rates": [{"celsius": 350, "log10_per_second": {"r²SCAN+rVV10": null, "HSE06-D3(BJ)": null, "rev-vdW-DF2": -1.5, "RPBE": -4.8, "ωB97M-V": null}}]}, {"of": "From the adsorbed complex over saddle 1. The molecule can desorb instead, so this doesn't rank gases by how readily they react. The products lie above this saddle, so the whole step can be far slower. In RPBE another of the path's rises is larger, so there the step can be slower than this.", "rates": [{"celsius": 150, "log10_per_second": {"r²SCAN+rVV10": -10.9, "HSE06-D3(BJ)": -10.0, "rev-vdW-DF2": -7.6, "RPBE": 1.1, "ωB97M-V": -10.5}, "spread_in_decades": 3.3}, {"celsius": 250, "log10_per_second": {"r²SCAN+rVV10": -6.2, "HSE06-D3(BJ)": -5.5, "rev-vdW-DF2": -3.5, "RPBE": 3.5, "ωB97M-V": -5.9}, "spread_in_decades": 2.7}, {"celsius": 350, "log10_per_second": {"r²SCAN+rVV10": -3.0, "HSE06-D3(BJ)": -2.4, "rev-vdW-DF2": -0.7, "RPBE": 5.1, "ωB97M-V": -2.7}, "spread_in_decades": 2.3}]}, {"of": "Backwards from the path's end over saddle 1. The molecule can desorb instead, so this doesn't rank gases by how readily they react. In RPBE another of the path's rises is larger, so there the step can be slower than this.", "rates": [{"celsius": 150, "log10_per_second": {"r²SCAN+rVV10": 0.6, "HSE06-D3(BJ)": 1.3, "rev-vdW-DF2": 3.1, "RPBE": 8.4, "ωB97M-V": 1.0}, "spread_in_decades": 2.5}, {"celsius": 250, "log10_per_second": {"r²SCAN+rVV10": 3.0, "HSE06-D3(BJ)": 3.5, "rev-vdW-DF2": 5.0, "RPBE": 9.3, "ωB97M-V": 3.3}, "spread_in_decades": 2.0}, {"celsius": 350, "log10_per_second": {"r²SCAN+rVV10": 4.6, "HSE06-D3(BJ)": 5.1, "rev-vdW-DF2": 6.3, "RPBE": 9.9, "ωB97M-V": 4.9}, "spread_in_decades": 1.7}]}]}, "notes": ["Where two minima follow each other on the path, the saddle between them wasn't located. They can differ in conformation or in bonding.", "The bond Ga197–F195 is already made at the path's start, so the reagent is chemically bound there, and any barrier to that bond's forming is unknown."], "states": {"about": "All of these are r²SCAN+rVV10's, unless a key names another method. An atom's number is its place in the cell, and a bonded neighbour is any atom within about 1.3 times the sum of the covalent radii, which at a saddle can be a mere contact. Energies count from the surface before the step, with any arriving gas far away. An imaginary wavenumber is from DFT's curvature along a direction that the optimiser's model gave, so its size is a lower limit. A slab's gap and edges are those of the whole thin slab at its k-points, surface states and underside included, so they aren't the material's own. Where a molecule has no bound empty level, its LUMO is a state of its box. The dipole is the whole cell's, and is positive where its positive end is on top.", "in_order": [{"state": "the surface before the step", "is": "a minimum", "lengths_Å": {"F195–Al193": 1.63}, "bonded_neighbours_Å": {"Al193": "F195 1.63, F181 1.83, F196 1.84, F194 1.84, F183 1.85", "F195": "Al193 1.63"}, "bader_charges_e": {"Al193": 2.64, "F195": -0.86}, "gap_eV": {"r²SCAN+rVV10": 6.67, "HSE06-D3(BJ)": 8.11}, "band_edges_from_the_vacuum_eV": {"r²SCAN+rVV10": {"highest_filled": -9.94, "lowest_empty": -3.27}, "HSE06-D3(BJ)": {"highest_filled": -11.13, "lowest_empty": -3.02}}, "dipole_e_Å": 0.18}, {"state": "the arriving gas", "is": "a molecule of GaCl₃", "lengths_Å": {"Ga197–Cl198": 2.1}, "bonded_neighbours_Å": {"Ga197": "Cl200 2.10, Cl199 2.10, Cl198 2.10", "Cl198": "Ga197 2.10"}, "bader_charges_e": {"Ga197": 1.61, "Cl198": -0.54}, "homo_lumo_gap_eV": {"r²SCAN+rVV10": 5.66, "HSE06-D3(BJ)": 6.6}}, {"state": "the adsorbed complex", "is": "a minimum off the path, the lowest that was found with the gas whole, which may lie at another site", "energy_eV": -2.02, "lengths_Å": {"Ga197–Cl198": 2.21, "Ga197–F180": 1.9, "Cl198–Al31": 2.47}, "bonded_neighbours_Å": {"Al31": "F141 1.78, F143 1.78, F140 1.78, F142 1.79, F144 1.81, Cl198 2.47", "F180": "Al36 1.79, Ga197 1.90", "Ga197": "F180 1.90, Cl200 2.09, Cl198 2.21, Cl199 2.21", "Cl198": "Ga197 2.21, Al31 2.47"}, "bader_charges_e": {"Al31": 2.65, "F180": -0.82, "Ga197": 1.76, "Cl198": -0.61, "sum over the atoms from the gas": 0.02}, "gap_eV": {"r²SCAN+rVV10": 5.46, "HSE06-D3(BJ)": 6.48}, "dipole_e_Å": 0.56, "other_bonds_since_the_reactants": "Al16–Cl199, Al31–Cl198 and F180–Ga197 formed"}, {"state": "the path's start", "is": "a minimum", "energy_eV": -0.75, "lengths_Å": {"Cl198–Al193": 3.78, "Ga197–F195": 2.12, "Ga197–Cl198": 2.14, "F195–Al193": 1.68}}, {"state": "saddle 1", "is": "a saddle", "energy_eV": 0.05, "lengths_Å": {"Cl198–Al193": 2.16, "Ga197–F195": 1.78, "Ga197–Cl198": 2.46, "F195–Al193": 2.6}, "angles_deg": {"Ga197–Cl198–Al193": 95, "F195–Al193–Cl198": 74, "Cl198–Ga197–F195": 84, "Al193–F195–Ga197": 100}, "imaginary_wavenumber_per_cm": 61, "bonded_neighbours_Å": {"Al193": "F196 1.82, F183 1.82, F181 1.85, F194 1.87, Cl198 2.16", "F195": "Ga197 1.78", "Ga197": "F195 1.78, Cl199 2.10, Cl200 2.12, Cl198 2.46", "Cl198": "Al193 2.16, Ga197 2.46"}, "bader_charges_e": {"Al193": 2.62, "F195": -0.75, "Ga197": 1.76, "Cl198": -0.73}, "gap_eV": {"r²SCAN+rVV10": 5.22, "HSE06-D3(BJ)": 6.15}, "dipole_e_Å": 0.18}, {"state": "intermediate 1", "is": "a minimum", "energy_eV": -0.02, "lengths_Å": {"Cl198–Al193": 2.13, "Ga197–F195": 1.75, "Ga197–Cl198": 2.56, "F195–Al193": 3.27}}, {"state": "intermediate 2", "is": "a minimum", "energy_eV": -0.05, "lengths_Å": {"Cl198–Al193": 2.13, "Ga197–F195": 1.75, "Ga197–Cl198": 2.57, "F195–Al193": 3.75}}, {"state": "saddle 2", "is": "a saddle", "energy_eV": 0.0, "lengths_Å": {"Cl198–Al193": 2.11, "Ga197–F195": 1.75, "Ga197–Cl198": 3.03, "F195–Al193": 4.08}, "angles_deg": {"Ga197–Cl198–Al193": 96, "F195–Al193–Cl198": 70, "Cl198–Ga197–F195": 106, "Al193–F195–Ga197": 71}, "imaginary_wavenumber_per_cm": 35, "bonded_neighbours_Å": {"Al193": "F181 1.82, F194 1.83, F183 1.83, F196 1.83, Cl198 2.11", "F195": "Ga197 1.75", "Ga197": "F195 1.75, Cl199 2.09, Cl200 2.13", "Cl198": "Al193 2.11"}, "bader_charges_e": {"Al193": 2.61, "F195": -0.72, "Ga197": 1.77, "Cl198": -0.78}, "gap_eV": {"r²SCAN+rVV10": 5.52, "HSE06-D3(BJ)": 6.51}, "dipole_e_Å": 0.42}, {"state": "the path's end", "is": "a minimum", "energy_eV": -1.0, "lengths_Å": {"Cl198–Al193": 2.07, "Ga197–F195": 1.75, "Ga197–Cl198": 5.98, "F195–Al193": 4.75}, "bonded_neighbours_Å": {"Al193": "F181 1.84, F183 1.85, F196 1.86, F194 1.86, Cl198 2.07", "F195": "Ga197 1.75", "Ga197": "F195 1.75, F177 1.95, Cl199 2.09, Cl200 2.23", "Cl198": "Al193 2.07"}, "bader_charges_e": {"Al193": 2.6, "F195": -0.73, "Ga197": 1.87, "Cl198": -0.81}, "gap_eV": {"r²SCAN+rVV10": 5.41, "HSE06-D3(BJ)": 6.39}, "dipole_e_Å": 0.38, "other_bonds_since_the_reactants": "Al16–Cl200 and F177–Ga197 formed"}, {"state": "the surface after the step", "is": "a minimum", "lengths_Å": {"Cl198–Al193": 2.06}, "bonded_neighbours_Å": {"Al193": "F181 1.83, F194 1.85, F196 1.85, F183 1.86, Cl198 2.06", "Cl198": "Al193 2.06"}, "bader_charges_e": {"Al193": 2.6, "Cl198": -0.8}, "gap_eV": {"r²SCAN+rVV10": 5.62, "HSE06-D3(BJ)": 6.56}, "band_edges_from_the_vacuum_eV": {"r²SCAN+rVV10": {"highest_filled": -8.82, "lowest_empty": -3.2}, "HSE06-D3(BJ)": {"highest_filled": -9.51, "lowest_empty": -2.95}}, "dipole_e_Å": 0.25}, {"state": "the leaving gas", "is": "a molecule of GaCl₂F", "lengths_Å": {"Ga197–F195": 1.73}, "bonded_neighbours_Å": {"F195": "Ga197 1.73", "Ga197": "F195 1.73, Cl200 2.09, Cl199 2.09"}, "bader_charges_e": {"F195": -0.7, "Ga197": 1.76}, "homo_lumo_gap_eV": {"r²SCAN+rVV10": 5.86, "HSE06-D3(BJ)": 6.82}}]}, "structures": {"about": "Positions in Å of the reacting groups and the atoms that hold them, with the vacuum along +z. The minima and saddles are r²SCAN+rVV10's. The slab is periodic in its plane, so two bonded atoms may be printed a cell apart.", "the path's start": "Al16 -2.95 3.88 14.63; F177 -3.15 7.77 16.47; F181 3.49 0.85 16.34; F183 1.05 3.36 16.60; Al193 2.31 2.07 16.91; F194 1.07 0.83 16.40; F195 2.42 1.95 18.58; F196 3.59 3.27 16.42; Ga197 3.72 0.64 19.62; Cl198 2.94 -1.15 18.77; Cl199 5.52 1.39 18.76; Cl200 3.23 1.14 21.61", "saddle 1": "Al16 -2.95 3.88 14.63; F177 -3.17 7.77 16.47; F181 3.49 0.84 16.39; F183 1.01 3.33 16.57; Al193 2.31 2.12 17.00; F194 1.08 0.84 16.39; F195 2.52 4.30 18.41; F196 3.62 3.22 16.40; Ga197 1.79 3.77 19.94; Cl198 2.22 1.51 19.08; Cl199 2.94 3.94 21.68; Cl200 -0.32 3.98 19.90", "saddle 2": "Al16 -2.95 3.88 14.65; F177 -3.15 7.75 16.50; F181 3.48 0.86 16.42; F183 1.04 3.40 16.48; Al193 2.26 2.11 16.94; F194 1.06 0.84 16.40; F195 0.22 5.57 17.65; F196 3.59 3.27 16.42; Ga197 -0.33 4.33 18.76; Cl198 1.96 2.37 19.01; Cl199 -0.15 4.68 20.81; Cl200 -1.77 3.03 17.88", "the path's end": "Al16 -2.93 3.83 14.79; F177 -2.87 7.23 16.67; F181 3.49 0.86 16.38; F183 1.04 3.39 16.55; Al193 2.29 2.10 17.00; F194 1.07 0.83 16.40; F195 -0.44 5.99 17.28; F196 3.60 3.28 16.43; Ga197 -2.09 5.87 17.85; Cl198 2.32 2.04 19.06; Cl199 -2.69 6.45 19.76; Cl200 -2.84 3.86 17.22"}, "notes_on_the_results": {"doubts": ["The path's start lies 1.27 eV above the adsorbed complex. No path up to it was converged, so a higher saddle may lie there.", "DFT also converged a saddle 0.65 eV lower, on a proposed path that it didn't follow. That may belong to only a part of the step or lead to a poorer product, or the barrier may be that much lower.", "In the adsorbed complex, from which the barrier counts, the gas is bonded to Al16, Al31 and F180 and not to the reacting site. In r²SCAN+rVV10 1.27 eV of that value is its move from there to the path's start."]}, "run_times": ["search for a molecule's low forms with the learned potential OrbMol-v2, 2 runs (4 atoms): 10 to 20 s each on 8 vCPUs (AMD EPYC, Intel Xeon).", "search for the step's paths with the learned potential PET-MAD and D3(BJ) (200 atoms): 15,534 s on 16 vCPUs (AMD EPYC).", "r²SCAN+rVV10 relaxation, with the learned potential PET-MAD choosing the steps, 9 runs (196 to 200 atoms): 95 to 429 s each on 16 vCPUs (AMD EPYC, Intel Xeon).", "r²SCAN+rVV10 single point, with a search for lower electronic states, 15 runs (196 to 200 atoms): 96 to 401 s each on 16 vCPUs (AMD EPYC, Intel Xeon, Intel Xeon 6975P-C).", "r²SCAN+rVV10 relaxation of a molecule in the DFT code, with the learned potential PET-MAD choosing the steps, 3 runs (4 atoms): 28 to 40 s each on 8 vCPUs (AMD EPYC, Intel Xeon).", "r²SCAN+rVV10 single point of a molecule in the DFT code, with a search for lower electronic states, 5 runs (4 atoms): 27 to 58 s each on 8 vCPUs (AMD EPYC, AMD EPYC 9755, Intel Xeon).", "r²SCAN+rVV10 search for saddles and their ends in the DFT code, with the learned potential PET-MAD choosing the steps (200 atoms): 8,425 s on 16 vCPUs (Intel Xeon).", "rev-vdW-DF2 single point of a molecule in the DFT code, with a search for lower electronic states, 4 runs (4 atoms): 19 to 28 s each on 8 vCPUs (AMD EPYC, Intel Xeon).", "RPBE single point of a molecule in the DFT code, with a search for lower electronic states, 4 runs (4 atoms): 12 to 18 s each on 8 vCPUs (AMD EPYC, Intel Xeon).", "HSE06-D3(BJ) single point of a molecule in the DFT code, with a search for lower electronic states, 4 runs (4 atoms): 27 to 35 s each on 8 vCPUs (AMD EPYC).", "ωB97M-V single point of a molecule in the DFT code, with a search for lower electronic states, 4 runs (4 atoms): 53 to 69 s each on 8 vCPUs (AMD EPYC, Intel Xeon).", "rev-vdW-DF2 single point, with a search for lower electronic states, 3 runs (196 atoms): 75 to 115 s each on 16 vCPUs (AMD EPYC).", "RPBE single point, with a search for lower electronic states, 3 runs (196 atoms): 58 to 93 s each on 16 vCPUs (AMD EPYC, Intel Xeon).", "HSE06-D3(BJ) single point, with a search for lower electronic states, 3 runs (196 atoms): 17 to 22 s each on one H200.", "ωB97M-V single point, with a search for lower electronic states, 3 runs (196 atoms): 41 to 52 s each on one H200.", "rev-vdW-DF2 single points on 5 structures in the DFT code, with a search for lower electronic states (200 atoms): 445 s on 16 vCPUs (AMD EPYC).", "RPBE single points on 5 structures in the DFT code, with a search for lower electronic states (200 atoms): 359 s on 16 vCPUs (Intel Xeon 6975P-C).", "HSE06-D3(BJ) single points on 5 structures in the DFT code, with a search for lower electronic states (200 atoms): 92 s on one H100.", "ωB97M-V single points on 5 structures in the DFT code, with a search for lower electronic states (200 atoms): 219 s on one H100.", "r²SCAN+rVV10 force constants by finite differences in the DFT code, 6 runs (196 to 200 atoms): 873 to 2,755 s each on 16 vCPUs (Intel Xeon).", "r²SCAN+rVV10 force constants by finite differences in the DFT code, 2 runs (4 atoms): 103 to 115 s each on 8 vCPUs (AMD EPYC).", "search for bound states with the learned potential PET-MAD and D3(BJ) (200 atoms): 381 s on 16 vCPUs (Intel Xeon).", "search for low forms with the learned potential PET-MAD and D3(BJ) (196 atoms): 1,807 s on 16 vCPUs (Intel Xeon).", "r²SCAN+rVV10 relaxation of a molecule in the DFT code, with the learned potential OrbMol-v2 choosing the steps, 2 runs (4 atoms): 14 to 19 s each on 16 vCPUs (AMD EPYC)."]}